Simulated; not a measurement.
{"formula": "CoAs3", "space_group": "Im-3", "property": "the optical frequencies, with the atoms that move in each", "method": {"name": "lattice dynamics at Γ, starting from the crystal as relaxed in B3LYP", "program": "our DFT code", "run_in": "B3LYP", "as_run": ["Our DFT code calculated the vibrations at Γ by perturbation theory in B3LYP, for the relaxed crystal. The force constants come from a coarser k-mesh than usual, on which soft polar vibrations come out too soft."], "in_general": "The harmonic frequencies at the zone centre of the primitive cell are calculated in the ground state's own method and magnetic order, for a metal or an insulator. They leave out the longitudinal shift, anharmonicity and the rest of the zone, so they can't show that a crystal is stable. Against 15 or more crystals' measurements, r²SCAN's and HSE06's highest frequency was typically 2 or 3% off, more if soft. Our DFT code gives the force constants, or VASP the forces on displaced atoms, from which our own scripts take them. The scripts impose the crystal's symmetry and the acoustic sum rule, and find the modes."}, "values": {"lowest_optical_vibration_at_Γ_in_cm⁻¹": 122, "highest_vibration_at_Γ_without_the_longitudinal_shift_in_cm⁻¹": 305}, "structure": {"cell": {"a": 8.326}, "sites": [["Co", "8c", 0.25, 0.25, 0.25], ["As", "24g", 0, 0.1491, 0.3434]], "relaxed_in": "B3LYP", "starting_structure": "a measured one from the Crystallography Open Database"}, "notes_on_the_results": {"notes": ["Our DFT code calculated the vibrations at Γ by perturbation theory in B3LYP, for the relaxed crystal. The force constants come from a coarser k-mesh than usual, on which soft polar vibrations come out too soft.", "Optical vibrations at Γ in cm⁻¹, each with the element that has the largest share of its kinetic energy: 122 (×3, 98% As), 130 (×3, 100% As), 162 (×3, 88% As), 166 (64% As), 171 (×3, 100% As), 180 (×2, 58% As), 198 (×2, 100% As), 203 (×3, 86% As), 210 (×3, 100% As), 215 (100% As), 234 (×3, 100% As), 237 (×3, 50% As), 258 (100% As), 268 (×2, 100% As), 280 (×3, 78% Co), 296 (64% Co), 296 (×3, 55% Co), 303 (×2, 58% Co), 305 (×3, 68% Co).", "Each element's frequency in cm⁻¹, if one of its atoms moved in every primitive cell, all in step, with the other atoms held, as a root mean square over sites and directions: Co 263 and As 204. The root mean square of all the frequencies at Γ, with the three acoustic ones as zero, is 220 cm⁻¹."]}, "run_times": {"this_calculation": ["Our DFT code, B3LYP DFPT Γ-point phonons with their ground state (16 atoms, 3×3×3 k-mesh): 9.3 min on 32 vCPUs (Intel Xeon)."]}}